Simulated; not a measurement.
{"formula": "Mg2In3Sn3", "space_group": "Pmmm", "property": "surface energy and work function", "of": {"face": "(0 0 1)", "terminations": ["MgIn, with InSn at 2.20 Å beneath it as cut", "2 Sn, with MgIn at 2.22 Å beneath it as cut"]}, "method": {"name": "r²SCAN on a slab", "program": "dft", "known_error": "In our r²SCAN tests, work functions were 0.2 eV too low on average and up to 0.7 (37 faces of 16 crystals), and five elements' mean surface energies within 21% of measurement; compounds' are untested."}, "notes": ["The surface stress is rough: in our test on one face of a metal, it went from 0.8 to 1.9 N/m with the mesh and the thickness.", "The cut breaks 17.7 In–Sn (3.16 to 3.37 Å) and 17.7 Mg–Sn (3.15 to 3.36 Å) bonds per nm², for the two new faces together.", "The slab's two sides differ, so its energy and stress are their means, and any pair of numbers is in the order of the terminations.", "The slab is bare and stoichiometric. A learned potential (PET-OMat) chose its cut and starting positions, from which r²SCAN relaxed it, with its middle held. A reconstruction may have been missed, and no other thickness was tried.", "The values leave out spin–orbit coupling.", "The remaining notes are on the crystal's structure and ground state.", "r²SCAN puts grey tin, the reference for Sn, about 0.1 eV per atom too far below white tin, the metal (against the real difference in Mehl et al., arXiv:2010.07168). So a metal's formation energy can be about 0.1 eV too high for each Sn atom, as our fit to measured intermetallics also finds, with a wide scatter. That changes its energy above the hull only where elemental Sn is a competing phase."], "values": {"mean_surface_energy_J_per_m2": 0.52, "work_function_eV": [3.93, 4.36], "mean_tensile_surface_stress_averaged_over_directions_N_per_m": 1.5, "outer_atoms_move_out_from_slab_middle_A": [{"Mg": -0.19, "In": 0.19}, {"Sn": -0.05}]}, "structure": {"cell": {"a": 4.48, "b": 5.054, "c": 8.83}, "sites": [["Mg", "2q", 0, 0, 0.2495], ["In", "1e", 0, 0.5, 0], ["In", "2t", 0.5, 0.5, 0.2479], ["Sn", "1b", 0.5, 0, 0], ["Sn", "1d", 0.5, 0, 0.5], ["Sn", "1g", 0, 0.5, 0.5]], "relaxed_in": "r²SCAN", "starting_structure": "a calculated one from the Alexandria database", "slab": {"atoms": 16, "thickness_A": 17.7, "surface_cell": {"a": 4.48, "b": 5.05, "gamma": 90.0}}}, "ground_state": {"method": "r²SCAN", "program": "dft", "energy_above_hull_meV_per_atom": 106, "magnetic_order": "none"}, "notes_on_the_results": {"notes": ["Another cut of this face gives 0.48 J/m².", "Another cut of this face gives 0.53 J/m², as the mean of its two sides."]}, "run_times": {"this_property": ["The learned potential PET-OMat, first guess at the structure, which DFT may not use (8 atoms): 13 s on 4 vCPUs (AMD EPYC).", "The learned potential PET-OMat, screening and relaxations of candidate slabs, 3 runs (at most 112 atoms): from 20 s (1 face) to 3.1 min (12 faces) on 16 vCPUs (AMD EPYC), summing to 4.0 min.", "r²SCAN relaxation in a fixed cell, 6 runs (cell with vacuum): from 15 s (16 atoms, 72 k-points, 4 steps) to 2.1 min (40 atoms, 24 k-points, 7 steps) on 16 vCPUs, summing to 6.3 min.", "r²SCAN single point, 10 runs: from 8 s (8 atoms, 1,183 k-points) to 2.0 min (40 atoms, 40 k-points, cell with vacuum) on 16 vCPUs, summing to 8.2 min.", "Together these used 4.9 vCPU-hours.", "These runs were for 6 cuts of its faces together."]}}